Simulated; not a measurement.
{"formula": "Sr4NiRe2O12", "space_group": "R-3m", "property": "band gap", "method": {"name": "HSE06, without phonons or spin–orbit coupling, but for the values that name the coupling", "program": "dft", "known_error": "In our tests on 44 magnetic insulators of 3d metals, HSE06 missed the measured gap, mostly an edge of absorption, by 0.7 eV on average, and was usually too wide."}, "notes": ["The least direct gap is taken within one spin.", "HSE06's band edges were sought on its k-mesh, at points where the ground state's bands lie at or near their edges, and where its own levels pointed to a narrower gap. So a place that symmetry doesn't fix is usually taken from those bands, and is only rough.", "Excitations within a partly filled d shell can absorb light far below this gap.", "That is with the moments along c, and is only an estimate, since a magnet's band edges may be other states in the two methods.", "Coordinates of k are in the reciprocal axes of the conventional cell.", "The remaining notes are on the crystal's structure and ground state.", "r²SCAN+U can choose the wrong magnetic order, or give one to a crystal that really has none."], "caution": "The crystal's structure or ground state is in some doubt; see the notes after the results.", "values": {"band_gap_eV": 3.14, "gap_type": "between opposite spins", "valence_top_at": "zone-boundary point k = (0, 0.5, 1)", "conduction_bottom_at": "near k = (0.45, 0, 1.16)", "least_direct_gap_eV": 3.17, "least_direct_gap_at": "near k = (0.45, 0, 1.16)", "band_gap_with_spin_orbit_eV": 3.01, "sizes_of_the_largest_moments_within_atomic_spheres_μB": {"Ni": 1.73}}, "structure": {"cell": {"a": 5.525, "c": 26.781}, "sites": [["Sr", "6c", 0, 0, 0.1319], ["Sr", "6c", 0, 0, 0.292], ["Ni", "3a", 0, 0, 0], ["Re", "6c", 0, 0, 0.4206], ["O", "18h", 0.1594, 0.8406, 0.6231], ["O", "18h", 0.1622, 0.8378, 0.4563]], "relaxed_in": "r²SCAN+U (U = 2.4 eV on Ni)", "starting_structure": "a calculated one from the Open Quantum Materials Database"}, "ground_state": {"method": "r²SCAN+U", "program": "dft", "energy_above_hull_meV_per_atom": 0, "band_gap_eV": 2.26, "band_gap_with_spin_orbit_eV": 2.13, "magnetic_order": "ferromagnetic", "kind_of_order_is_decided_in_this_method": false}, "notes_on_the_results": {"notes": ["The valence top is in the minority spin, and the conduction bottom in the other.", "At their nearest, the two edges' k-points lie 0.21 Å⁻¹ apart.", "The gap with spin–orbit coupling is HSE06's, less the 0.13 eV that the coupling takes from the gap in r²SCAN+U on this structure.", "The remaining notes are on the crystal's structure and ground state.", "The magnetic order is undecided, since the lowest states are too close to rank with confidence."]}, "run_times": {"this_property": ["HSE06 single point with band energies (19 atoms, 32 k-points, bands at 2 k-points, spin-polarised): 52 s on 16 vCPUs (AMD EPYC)."]}}